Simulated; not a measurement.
{"formula": "Fe4Ni15Rh", "space_group": "P4/mmm", "property": "orbital make-up of the electronic states", "method": {"name": "r²SCAN, with Löwdin's projections of the states", "program": "our DFT code", "known_error": "In our tests on 61 crystals, our DFT code and VASP agreed within 0.05 eV on a centre and 1 point on a share nine times in ten, but another choice of orbitals often changes a share by 10 to 60% of itself, and typically moves a centre by 0.1 eV, or by 0.3 for an early metal's d and 0.7 for a metal's p."}, "notes": ["Our DFT code projects the states on free atoms' orbitals, made orthogonal by Löwdin's method, and our own script averages over energy, so counts and shares are approximate.", "A shell's centre is the mean energy of the middle 80% of its filled states, over all its element's atoms, and its marks are the means around their 10% and 90% points. Its count includes its share of the bonds, so a formally empty shell has one too.", "Energies are from the Fermi level, and states are counted down to −12 eV. A shell may have gaps between its marks, so its centre is a mean and needn't be a level. Weight in a distant band can pull a mark far out, and the centre too.", "Densities of states are of both spins, and are converged to about 5%, except beside narrow peaks and in dips. Those at the Fermi level are averaged over about 0.1 eV, so beside a steep edge they take in its tail.", "The rest of the states lies in shells that aren't named, such as most elements' outer s, or in no orbital, as between the atoms. Most metals' empty p shells aren't projected on, so their neighbours' counts and shares take in part of that weight.", "The remaining notes are on the crystal's structure and ground state.", "r²SCAN puts the magnetic metals Cr, Fe and Co too low in energy beside many of their compounds, so one that has been made can seem unstable, most of all where that element is among its competing phases.", "r²SCAN can give a metal moments that are too large, or that the real one lacks, and can choose the wrong order."], "caution": "The crystal's structure or ground state is in some doubt; see the notes after the results.", "structure": {"cell": {"a": 3.529, "c": 17.65}, "sites": [["Fe", "2g", 0, 0, 0.2027], ["Fe", "2g", 0, 0, 0.4009], ["Ni", "1c", 0.5, 0.5, 0], ["Ni", "2e", 0, 0.5, 0.5], ["Ni", "2h", 0.5, 0.5, 0.2026], ["Ni", "2h", 0.5, 0.5, 0.4009], ["Ni", "4i", 0, 0.5, 0.1039], ["Ni", "4i", 0, 0.5, 0.3018], ["Rh", "1a", 0, 0, 0]], "relaxed_in": "r²SCAN", "starting_structure": "a calculated one from the Alexandria database"}, "values": {"filled_shells": {"Fe 3d": {"electrons_per_atom": 6.6, "centre_eV": -3.79, "lower_mark_eV": -5.6, "upper_mark_eV": -1.5}, "Ni 3d": {"electrons_per_atom": 8.8, "centre_eV": -2.49, "lower_mark_eV": -4.5, "upper_mark_eV": -1.0}, "Rh 4d": {"electrons_per_atom": 8.4, "centre_eV": -3.2, "lower_mark_eV": -5.4, "upper_mark_eV": -0.7}}, "states_at_the_fermi_level_per_eV_per_atom": 0.77, "mean_states_per_eV_per_atom_in_ranges_from_the_fermi_level": {"−1.5 to 0 eV": 1.2, "−0.3 to 0 eV": 0.6, "0 to 0.3 eV": 0.89, "0 to 1.5 eV": 0.94}, "shares_at_the_fermi_level_percent": {"Ni 3d": 70, "Rh 4d": 9, "Fe 3d": 9, "the rest": 12}, "states_at_the_fermi_level_per_eV_per_atom_of_its_element": {"Fe 3d": 0.34, "Ni 3d": 0.73, "Rh 4d": 1.38}}, "ground_state": {"method": "r²SCAN", "program": "our DFT code", "energy_above_hull_meV_per_atom": 12, "magnetic_order": "ferromagnetic"}, "notes_on_the_results": {"notes": ["Within 1.5 eV of the Fermi level the density of states, per eV and atom and averaged over about 0.1 eV, is highest (3.18) at the lower end of that range. Within 1.5 eV of the Fermi level it is lowest (0.46) at the upper end of that range.", "The remaining notes are on the crystal's structure and ground state.", "The ground state leaves out spin–orbit coupling, which is strong on Rh, and can change or remove the moments, and with them the order and any gap."]}, "run_times": {"this_property": ["Our DFT code, r²SCAN single point with density of states (20 atoms, 300 k-points, 1,444-point k-mesh for the density of states, spin-polarised): 3.0 min on 16 vCPUs (Intel Xeon)."]}}